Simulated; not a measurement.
{"formula": "C20H18CdN8O10", "space_group": "P-1", "property": "relaxed structure and formation energy", "method": {"name": "r²SCAN+rVV10", "program": "dft", "known_error": "On molecular and organic crystals with hydrogen in our tests, none with a Hubbard U, it put 14 formation energies 0.1 eV per atom below their measured enthalpies, and made volumes 5% too small, on average. Its competing phases and elements may have used any of our builds. Put on one zero, their energies agreed within 0.13 meV per atom in nine of ten, but about one magnetic run in fifty ended in another state."}, "notes": ["The hull is built from a list of measured and predicted phases of these elements, in the same method. Most of those were relaxed by a learned potential and then loosely by DFT, which in a few left the potential's cell as it was.", "The formation energy leaves out zero-point energy, which matters with so much hydrogen, and in our tests those of compounds rich in N–H bonds lay 0.06 to 0.19 eV per atom below their measured enthalpies.", "The cohesive energy is relative to free atoms, and not to free molecules.", "An organic compound can lie far above the hull and still keep, since its bonds change only over high barriers.", "The groups are judged by their atoms' distances, and leave out bonds to metals.", "A label such as C1 counts that element's sites, in the structure's order.", "The formation energy is relative to hcp Cd, graphite, O₂ molecules, N₂ molecules and H₂ molecules.", "Our list of phases has no other structure of this formula, so none was compared."], "caution": "Some of these results are doubtful; see the notes after them.", "structure": {"cell": {"a": 6.928, "b": 8.047, "c": 11.098, "alpha": 82.52, "beta": 73.49, "gamma": 88.02}, "sites": [["Cd", "1a", 0, 0, 0], ["C", "2i", 0.1308, 0.6481, 0.5851], ["C", "2i", 0.1891, 0.1976, 0.5875], ["C", "2i", 0.2197, 0.8109, 0.7363], ["C", "2i", 0.2727, 0.7472, 0.621], ["C", "2i", 0.3265, 0.5596, 0.0824], ["C", "2i", 0.3315, 0.0878, 0.3896], ["C", "2i", 0.3588, 0.1785, 0.4838], ["C", "2i", 0.4019, 0.3829, 0.1022], ["C", "2i", 0.4246, 0.6534, 0.4265], ["C", "2i", 0.4564, 0.751, 0.5273], ["O", "2i", 0.0449, 0.3856, 0.357], ["O", "2i", 0.1577, 0.255, 0.9064], ["O", "2i", 0.2785, 0.9651, 0.0711], ["O", "2i", 0.4534, 0.3724, 0.672], ["O", "2i", 0.4922, 0.6715, 0.0175], ["N", "2i", 0.0465, 0.2126, 0.6707], ["N", "2i", 0.1689, 0.8596, 0.8342], ["N", "2i", 0.2314, 0.5952, 0.4697], ["N", "2i", 0.3139, 0.0116, 0.3117], ["H", "2i", 0.1653, 0.5251, 0.4205], ["H", "2i", 0.1787, 0.2764, 0.8157], ["H", "2i", 0.2189, 0.5663, 0.0261], ["H", "2i", 0.2721, 0.9628, 0.1604], ["H", "2i", 0.2891, 0.2717, 0.9189], ["H", "2i", 0.2541, 0.6051, 0.1728], ["H", "2i", 0.277, 0.2964, 0.1462], ["H", "2i", 0.3719, 0.8766, 0.039], ["H", "2i", 0.4961, 0.6234, 0.8377]], "relaxed_in": "r²SCAN+rVV10", "before_relaxation": {"source": "a measured one from the Crystallography Open Database", "space_group": "P-1", "cell": {"a": 6.951, "b": 8.405, "c": 11.329, "alpha": 84.61, "beta": 72.52, "gamma": 88.34}, "sites": [["Cd", "1a", 0, 0, 0], ["C", "2i", 0.1308, 0.6465, 0.5861], ["C", "2i", 0.1923, 0.1891, 0.5807], ["C", "2i", 0.2048, 0.8087, 0.7384], ["C", "2i", 0.2667, 0.7445, 0.6223], ["C", "2i", 0.3355, 0.5559, 0.0896], ["C", "2i", 0.3484, 0.0885, 0.3808], ["C", "2i", 0.3683, 0.1765, 0.4772], ["C", "2i", 0.4168, 0.3915, 0.1012], ["C", "2i", 0.4277, 0.6551, 0.4307], ["C", "2i", 0.4532, 0.7519, 0.5313], ["O", "2i", 0.0446, 0.3899, 0.3587], ["O", "2i", 0.163, 0.2322, 0.9022], ["O", "2i", 0.2709, 0.9519, 0.0705], ["O", "2i", 0.4459, 0.3671, 0.6675], ["O", "2i", 0.4903, 0.6647, 0.0179], ["N", "2i", 0.0483, 0.1976, 0.6624], ["N", "2i", 0.1479, 0.8593, 0.8339], ["N", "2i", 0.2381, 0.5963, 0.4709], ["N", "2i", 0.336, 0.0189, 0.3015], ["H", "2i", 0.1894, 0.5352, 0.4302], ["H", "2i", 0.2124, 0.2518, 0.8279], ["H", "2i", 0.2296, 0.5547, 0.05], ["H", "2i", 0.237, 0.9577, 0.1458], ["H", "2i", 0.2523, 0.251, 0.9324], ["H", "2i", 0.2769, 0.5919, 0.1717], ["H", "2i", 0.3081, 0.3199, 0.1481], ["H", "2i", 0.3579, 0.8959, 0.029], ["H", "2i", 0.4848, 0.6089, 0.8535]]}}, "values": {"formation_energy_eV_per_atom": -0.325, "energy_above_hull_meV_per_atom": 275, "cohesive_energy_eV_per_atom": 4.96, "band_gap_eV": 1.78, "gap_is_direct": false, "least_direct_gap_eV": 1.84, "density_g_per_cm3": 1.82, "volume_Å3_per_atom": 10.32, "magnetic_order": "none", "covalent_groups_of_non_metals_per_formula_unit": {"C8HN4O2": 2, "C4H8O2": 1, "H2O": 4}, "dimensions_of_bonding": 0, "is_polar": false, "nearest_neighbours_Å": {"O–H": 0.97, "N–H": 1.03, "C–H": 1.09, "C–N": 1.16, "C–O": 1.21, "C–C": 1.39, "Cd–O": 2.28}, "neighbours": {"Cd": "4 O (2 at 2.28 and 2 at 2.33 Å) and 2 N at 2.29 Å [CdO₄N₂ octahedron, angles 82 to 98°]", "C1 and C9": "1 O at 1.21 to 1.23 Å, 1 N at 1.36 to 1.39 Å and 1 C at 1.46 to 1.52 Å", "C2, C3 and C6": "1 N at 1.16 Å and 1 C at 1.39 to 1.41 Å (N–C–C 177 to 178°)", "C4 and C7": "3 C at 1.39 to 1.46 Å", "C5 and C8": "2 H at 1.09 to 1.10 Å (109° apart), 1 O at 1.44 Å and 1 C at 1.51 Å (O–C–C 110°)", "C10": "3 C (2 at 1.39 and 1 at 1.52 Å)", "O1 and O4": "1 C at 1.21 to 1.23 Å", "O2 and O3": "2 H at 0.97 to 0.98 Å (105 to 107° apart) and 1 Cd at 2.28 to 2.33 Å", "O5": "2 C at 1.44 Å (110° apart)", "N1 and N4": "1 C at 1.16 Å", "N2": "1 C at 1.16 Å and 1 Cd at 2.29 Å (C–N–Cd 162°)", "N3": "1 H at 1.03 Å and 2 C at 1.36 and 1.39 Å (C–N–C 112°)", "H1": "1 N at 1.03 Å, facing 1 O at 1.75 Å (N–H···O 172°)", "H2": "1 O at 0.97 Å, facing 1 N at 2.19 Å (O–H···N 140°)", "H3, H6, H7 and H9": "1 C at 1.09 to 1.10 Å", "H4": "1 O at 0.98 Å, facing 1 N at 1.87 Å (O–H···N 163°)", "H5 and H8": "1 O at 0.98 Å, facing 1 O at 1.84 to 1.93 Å (O–H···O 163 to 165°)"}, "lowest_mixture_of_other_formulas": [{"formula": "NH4CH2O2N", "space_group": "Ibam", "share_of_atoms": 0.458, "formation_energy_eV_per_atom": -0.731, "structure_is_from": "the Materials Project"}, {"formula": "C", "share_of_atoms": 0.279}, {"formula": "NH4HCO3", "space_group": "Pccn", "share_of_atoms": 0.132, "formation_energy_eV_per_atom": -0.965, "structure_is_from": "the Materials Project"}, {"formula": "CdCO3", "space_group": "R-3c", "share_of_atoms": 0.088, "formation_energy_eV_per_atom": -1.547, "structure_is_from": "the Materials Project"}, {"formula": "N2", "space_group": "P4_2/mnm", "share_of_atoms": 0.044, "formation_energy_eV_per_atom": -0.047, "structure_is_from": "the Materials Project"}], "energy_above_that_mixture_meV_per_atom": 275}, "measured": ["Measured at 295 K: a = 6.951 Å, b = 8.405 Å, c = 11.329 Å, α = 84.61°, β = 72.52° and γ = 88.34° (Tafeenko et al., Acta Crystallographica C, 2007; COD 2016313). The relaxed volume is 6.4% smaller. In the measured cell, the relaxed fractional coordinates put every atom but H within 0.21 Å of its measured place, and every H within 0.36 Å. A measured place of H is often rough, above all where it was found with X-rays, which hardly see H and put it too near the atom that it is bonded to."], "notes_on_the_results": {"notes": ["DFT reaches this structure both by itself and after a learned potential has taken the relaxation's first steps. No distortion of lower symmetry was looked for, except any that an order of spins or orbitals brings, so the crystal may be unstable against one.", "Its volume ends 6% smaller than in the measured structure from which it began. The calculation leaves out thermal and zero-point expansion.", "The strongest bonds, judged by their lengths, form separate CdC₁₆O₈N₈H₁₀ and C₄H₈O₂ groups, and the shortest contact between those is O–H at 1.75 Å. That joins two of one kind of part, and not parts of different kinds. Between atoms other than H it is O–N at 2.78 Å.", "No moments survive from a start with parallel spins.", "The band gap is indirect, from the zone-boundary point k = (0.5, 0.5, 0.5) to the zone-boundary point k = (0, 0, 0.5). The least direct gap lies at Γ. Here k is in the reciprocal axes of the conventional cell.", "In our tests on crystals of molecules, so narrow a gap in r²SCAN+rVV10 was typically 25 to 40% narrower than HSE06's, which may itself be too narrow."]}, "run_times": {"relaxation_and_ground_state": ["The learned potential PET-MAD, first guess at the structure, which DFT may not use (57 atoms): 34 s on 4 vCPUs (AMD EPYC).", "r²SCAN+rVV10 single point, 2 runs (57 atoms, 18 k-points, spin-polarised): 15 s each on 16 vCPUs (AMD EPYC).", "r²SCAN+rVV10 relaxation, 5 runs (57 atoms): from 11 s (18 k-points, 2 steps) to 52 s (72 k-points, 2 steps) on 16 vCPUs, summing to 2.6 min.", "r²SCAN+rVV10 single point with band energies, 2 runs (57 atoms, 18 k-points): 13 s (bands at 22 k-points) and 20 s (bands at 54 k-points) on 16 vCPUs (AMD EPYC).", "Together these used 61 vCPU-minutes."]}}